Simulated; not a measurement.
{"formula": "Hf2CAs", "space_group": "R3m", "property": "relaxed structure and formation energy", "method": {"name": "r²SCAN", "program": "dft", "known_error": "On compounds other than oxides and halides in our tests, it missed measured formation enthalpies by 0.06 eV per atom and volumes by 1.6% on average. Its competing phases and elements may have used any of our builds. Put on one zero, their energies agreed within 0.13 meV per atom in nine of ten, but about one magnetic run in fifty ended in another state."}, "notes": ["A learned potential took the relaxation's first steps, and DFT finished it. No distortion of lower symmetry was looked for, except any that an order of spins or orbitals brings, so the crystal may be unstable against one.", "The values with spin–orbit coupling rest on a further run, with no atom moved. All the others leave it out.", "The hull is built from a list of measured and predicted phases of these elements, in the same method. Most of those were relaxed by a learned potential and then loosely by DFT, which in a few left the potential's cell as it was.", "In our tests the cohesive energies of 22 transition metals missed by 0.4 eV per atom on average, and a compound carries its elements' errors in proportion.", "The states at the Fermi level are averaged over about 0.1 eV.", "A label such as Hf1 counts that element's sites, in the structure's order."], "structure": {"cell": {"a": 3.428, "c": 18.698}, "sites": [["Hf", "3a", 0, 0, 0], ["Hf", "3a", 0, 0, 0.2007], ["C", "3a", 0, 0, 0.5963], ["As", "3a", 0, 0, 0.7665]], "relaxed_in": "r²SCAN", "before_relaxation": {"source": "a calculated one from the Alexandria database", "space_group": "R3m", "cell": {"a": 3.407, "c": 19.072}, "sites": [["Hf", "3a", 0, 0, 0], ["Hf", "3a", 0, 0, 0.2033], ["C", "3a", 0, 0, 0.5986], ["As", "3a", 0, 0, 0.7685]]}}, "values": {"formation_energy_eV_per_atom": -1.041, "energy_above_hull_meV_per_atom": 82, "cohesive_energy_eV_per_atom": 6.84, "band_gap_eV": 0.0, "states_at_fermi_level_per_eV_per_atom": 0.46, "unenhanced_sommerfeld_coefficient_mJ_per_K2_per_mol_of_atoms": 1.1, "density_g_per_cm3": 11.62, "volume_Å3_per_atom": 15.86, "magnetic_order": "none", "formation_energy_with_spin_orbit_eV_per_atom": -1.041, "band_gap_with_spin_orbit_eV": 0.0, "states_at_fermi_level_with_spin_orbit_per_eV_per_atom": 0.47, "dimensions_of_bonding": 3, "is_polar": true, "nearest_neighbours_Å": {"Hf–C": 2.3, "Hf–As": 2.72}, "neighbours": {"Hf1": "3 C at 2.38 Å, 3 As at 2.72 Å and 10 Hf (3 at 3.17, 6 at 3.43 and 1 at 3.75 Å) [HfC₃As₃ trigonal prism]", "Hf2": "3 C at 2.30 Å, 3 As at 2.73 Å and 10 Hf (3 at 3.17, 6 at 3.43 and 1 at 3.75 Å) [HfC₃As₃ octahedron, angles 78 to 97°]", "C": "6 Hf (3 at 2.30 and 3 at 2.38 Å)", "As": "6 Hf (3 at 2.72 and 3 at 2.73 Å)"}, "lowest_mixture_of_other_formulas": [{"formula": "Hf3C2As", "space_group": "P6_3/mmc", "share_of_atoms": 0.75, "formation_energy_eV_per_atom": -1.114, "structure_is_from": "OQMD"}, {"formula": "HfAs", "space_group": "P6_3/mmc", "share_of_atoms": 0.25, "formation_energy_eV_per_atom": -1.151, "structure_is_from": "the Materials Project"}], "energy_above_that_mixture_meV_per_atom": 82}, "notes_on_the_results": {"notes": ["Through its 3 C and 3 As, each Hf shares a face with 1 Hf, edges with 9 Hf, and corners with 9 Hf (Hf–C/As–Hf 137 to 177°).", "The formation energy is relative to hcp Hf, graphite and black As (not its usual form).", "Another structure of this formula, one from Alexandria in space group P6_3/mmc, lies 62 meV per atom below the crystal. That structure has a formation energy of −1.102 eV per atom and 15.8 Å³ per atom, and is listed with 8 atoms in its primitive cell. On its own mesh of k-points, that structure's gap is zero in r²SCAN.", "No lower state came from starting with parallel or opposed spins."]}, "run_times": {"relaxation_and_ground_state": ["The learned potential PET-MAD, first guess at the structure, which DFT may not use (4 atoms): 13 s on 4 vCPUs (Intel Xeon).", "r²SCAN single point, 9 runs: from 9 s (4 atoms, 512 k-points, light settings) to 68 s (8 atoms, 250 k-points, spin-polarised, light settings) on 4 vCPUs (Intel Xeon), summing to 4.0 min.", "r²SCAN relaxation (4 atoms, 722 k-points, 7 steps): 23 s on 4 vCPUs (Intel Xeon).", "r²SCAN relaxation (4 atoms, 4,000 k-points, 5 steps): 47 s on 16 vCPUs (Intel Xeon).", "r²SCAN single point with band energies (4 atoms, 864 k-points, bands at 396 k-points): 24 s on 4 vCPUs (Intel Xeon).", "r²SCAN single point with density of states (4 atoms, 2,916 k-points): 36 s on 4 vCPUs (Intel Xeon).", "r²SCAN+SOC single point with density of states (4 atoms, 2,916 k-points): 39 s on 16 vCPUs (Intel Xeon).", "Together these used 45 vCPU-minutes."]}}